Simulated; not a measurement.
{"formula": "La2Pt3GeSi4", "space_group": "P-4m2", "property": "Bader charges", "method": {"name": "r²SCAN, with Bader's analysis of the density", "program": "our DFT code", "known_error": "In our tests on over 100 crystals, our DFT code's and VASP's mean charges of an element differed by 0.01 e in the median, and by about 0.3 e at most, in perchlorates, where our DFT code's match a calculation with all the electrons."}, "notes": ["Sites are numbered by element in the order of the structure's list, and are given only where an element's atoms differ by 0.05 e or more.", "A Bader charge is not an oxidation state: in a salt it's usually smaller, and in an alloy it also counts how the atoms share the space.", "Our own script averages the atoms' charges, and gives any maximum of the density on a bond between two like atoms of a non-metal or metalloid to those atoms.", "Electrons between the atoms, as in an electride, count as an atom's unless the density has a maximum there.", "The values leave out spin–orbit coupling."], "values": {"mean_charges_e": {"La": 1.6, "Pt": -1.72, "Ge": -0.32, "Si": 0.57}, "charges_of_unlike_sites_e": {"Pt1": -1.37, "Pt2": -1.89, "Si1": 0.79, "Si2": 0.79, "Si3": 0.34}, "mean_basin_volumes_Å3": {"La": 20.3, "Pt": 24.0, "Ge": 18.2, "Si": 13.5}}, "structure": {"cell": {"a": 4.345, "c": 9.794}, "sites": [["La", "2g", 0, 0.5, 0.253], ["Pt", "1a", 0, 0, 0], ["Pt", "2g", 0, 0.5, 0.6183], ["Ge", "1b", 0.5, 0.5, 0], ["Si", "1c", 0.5, 0.5, 0.5], ["Si", "1d", 0, 0, 0.5], ["Si", "2g", 0, 0.5, 0.8663]], "relaxed_in": "r²SCAN", "starting_structure": "a calculated one from the Alexandria database"}, "ground_state": {"method": "r²SCAN", "program": "our DFT code", "energy_above_hull_meV_per_atom": 20, "magnetic_order": "none"}, "run_times": {"this_property": ["Our DFT code, r²SCAN single point with Bader charges (10 atoms, 486 k-points): 37 s on 4 vCPUs (AMD EPYC)."]}}